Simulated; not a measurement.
{"formula": "BaCa6Mg2", "space_group": "C2/m", "property": "orbital make-up of the electronic states", "method": {"name": "r²SCAN, with Löwdin's projections of the states", "program": "our DFT code", "known_error": "In our tests on 61 crystals, our DFT code and VASP agreed within 0.05 eV on a centre and 1 point on a share nine times in ten, but another choice of orbitals often changes a share by 10 to 60% of itself, and typically moves a centre by 0.1 eV, or by 0.3 for an early metal's d and 0.7 for a metal's p."}, "notes": ["Our DFT code projects the states on free atoms' orbitals, made orthogonal by Löwdin's method, and our own script averages over energy, so counts and shares are approximate."], "caution": "Some of these results are doubtful; see the notes after them.", "values": {"filled_shells": null, "shares_at_the_fermi_level_percent": null}, "structure": {"cell": {"a": 14.297, "b": 4.039, "c": 13.317, "beta": 108.55}, "sites": [["Ba", "2a", 0, 0, 0], ["Ca", "4i", 0.0147, 0, 0.3316], ["Ca", "4i", 0.3024, 0, 0.1317], ["Ca", "4i", 0.3235, 0, 0.4272], ["Mg", "4i", 0.3371, 0, 0.7599]], "relaxed_in": "r²SCAN", "starting_structure": "a calculated one from the Alexandria database"}, "ground_state": {"method": "r²SCAN", "program": "our DFT code", "energy_above_hull_meV_per_atom": 34, "magnetic_order": "ferromagnetic", "kind_of_order_is_decided_in_this_method": false}, "notes_on_the_results": {"notes": ["A run for this analysis departs from the ground state's: a moment differs by 0.21 μB. So one of the two isn't converged, or they are in different states. For that reason its figures, which follow, don't count as the crystal's values. Filled states per atom, of the shells that this analysis covers, with their centre, and in brackets their mean energies around the 10% and the 90% mark: Ba 5p, 6.0 electrons at −14.40 eV (−14.65 to −14.27). Energies are from the Fermi level, and states are counted down to −17 eV. A shell may have gaps between its marks, and a little weight in a distant band can pull either one far out.", "A run for this analysis departs from the ground state's: a moment differs by 0.21 μB. So one of the two isn't converged, or they are in different states. For that reason its figures, which follow, don't count as the crystal's values. States at the Fermi level, per eV and per atom of each element: Ba 5d 1.332 and Ca 3d 0.756. So the states there are 15% Ba 5d, 50% Ca 3d and 35% in other orbitals. The d shells of Ba and Ca are wide enough to take in part of their neighbours' states, so their shares can be too high. All the states, of both spins, per eV and atom: 1.002 at the Fermi level. Below it they average 0.989 over 0.3 eV and 0.729 over 1.5 eV, and above it 1.165 and 1.153. Within 1.5 eV of the Fermi level, and averaged over about 0.1 eV, that density is highest (1.45) at +0.55 eV. It is lowest (0.53) at −1.25 eV.", "The remaining notes are on the crystal's structure and ground state.", "The magnetic order is undecided, since no order with opposed spins was tried. DFT often gives a metal weak moments that the real one lacks, so this one's may not be real."]}, "run_times": {"this_property": ["Our DFT code, r²SCAN single point with density of states, 8 runs (9 atoms, 17×17×17 k-mesh for the density of states, spin-polarised): from 6.1 min (9×9×9 k-mesh) to 63 min (14×14×14 k-mesh) on 16 vCPUs (AMD EPYC), summing to 4.3 h.", "Of these, the runs added for the analysis of the shells (methods run: r²SCAN) used 34 vCPU-hours.", "Of these, the runs added for the analysis of the Fermi level (methods run: r²SCAN) used 34 vCPU-hours.", "A calculation may also rest on runs that weren't added for it."]}}